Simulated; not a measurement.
{"formula": "SrBeAsF", "space_group": "P4/nmm", "property": "orbital make-up of the electronic states", "method": {"name": "r²SCAN, with Löwdin's projections of the states", "program": "our DFT code", "known_error": "In our tests on 61 crystals, our DFT code and VASP agreed within 0.05 eV on a centre and 1 point on a share nine times in ten, but another choice of orbitals often changes a share by 10 to 60% of itself, and typically moves a centre by 0.1 eV, or by 0.3 for an early metal's d and 0.7 for a metal's p."}, "notes": ["Our DFT code projects the states on free atoms' orbitals, made orthogonal by Löwdin's method, and our own script averages over energy, so counts and shares are approximate.", "A shell's centre is the mean energy of the middle 80% of its filled states, over all its element's atoms, and its marks are the means around their 10% and 90% points. Its count includes its share of the bonds, so a formally empty shell has one too.", "What a shell has below the lowest energy that is counted, as in the 2s bands of N, O and F, is left out, so its count can be short.", "Energies are from the valence-band top, and states are counted down to −12 eV, or −17 for As 4s. A shell may have gaps between its marks, so its centre is a mean and needn't be a level. Weight in a distant band can pull a mark far out, and the centre too.", "The shares of the highest filled and the lowest empty state are means over any states that are degenerate with them. Those within 0.3 eV can differ, since a flatter band nearby can outweigh that state.", "The empty d shell of Sr is projected on for the shares, and not for the counts.", "The d shell of Sr is wide enough to take in part of the neighbours' states, so its weight in the filled states can be too high.", "The remaining notes are on the crystal's structure and ground state.", "The gap in r²SCAN is typically 20 to 30% too narrow, by our tests."], "caution": "Some of these results are doubtful; see the notes after them.", "values": {"filled_shells": {"As 4s": {"electrons_per_atom": 1.4, "centre_eV": -10.42, "lower_mark_eV": -11.7, "upper_mark_eV": -5.5}, "As 4p": {"electrons_per_atom": 4.1, "centre_eV": -2.48, "lower_mark_eV": -4.7, "upper_mark_eV": -0.7}, "F 2p": {"electrons_per_atom": 5.8, "centre_eV": -6.0, "lower_mark_eV": -6.6, "upper_mark_eV": -5.2}}, "shares_within_0.3_eV_of_the_valence_band_top_percent": {"As 4p": 86, "Sr 4d": 6, "the rest": 7}, "shares_within_0.3_eV_of_the_conduction_band_bottom_percent": {"Sr 4d": 31, "As 4s": 12, "As 4p": 1, "F 2p": 1, "the rest": 54}, "shares_of_the_highest_filled_state_percent": {"As 4p": 88, "Sr 4d": 7, "F 2p": 1, "the rest": 4}, "shares_of_the_lowest_empty_state_percent": {"Sr 4d": 32, "As 4s": 14, "F 2p": 2, "the rest": 52}}, "structure": {"origin_choice": 2, "cell": {"a": 3.919, "c": 9.031}, "sites": [["Sr", "2c", 0.25, 0.25, 0.3371], ["Be", "2a", 0.75, 0.25, 0], ["As", "2c", 0.25, 0.25, 0.8551], ["F", "2b", 0.75, 0.25, 0.5]], "relaxed_in": "r²SCAN", "starting_structure": "a calculated one, made by putting other elements into a structure from the Materials Project or the Crystallography Open Database and relaxing it with the learned potential PET-OMat"}, "ground_state": {"method": "r²SCAN", "program": "our DFT code", "energy_above_hull_meV_per_atom": 0, "magnetic_order": "none"}, "notes_on_the_results": {"notes": ["The rest of the states lies in shells that aren't named, such as most elements' outer s, or in no orbital, as between the atoms. At the conduction-band bottom it is so large that the named shells are a poor description. Most metals' empty p shells aren't projected on, so their neighbours' counts and shares take in part of that weight."]}, "run_times": {"this_property": ["Our DFT code, r²SCAN single point with density of states, 2 runs (8 atoms, 147 k-points, 1,176-point k-mesh for the density of states): 9 to 10 s each on 16 vCPUs (Intel Xeon).", "Of these, the runs added for the analysis of the shells (methods run: r²SCAN) used 2.4 vCPU-minutes.", "Of these, the runs added for the analysis of the band edges (methods run: r²SCAN) used 2.7 vCPU-minutes.", "A calculation may also rest on runs that weren't added for it."]}}